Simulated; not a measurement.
{"material": "Co₂P on 4H-SiC(0001)", "family": "contacts to silicon carbide", "design": {"semiconductor": "4H-SiC", "face": "(0001)", "contact": "Co2P"}, "name": "Co₂P on 4H-SiC(0001)", "semiconductor": "4H-SiC", "semiconductor_face": "(0001)", "contact": "Co2P", "contact_structure": "relaxed from COD 9009202", "contact_space_group": "Pnma", "spin": "parallel moments", "terminating_element": null, "segregated_element": null, "method": "Periodic cells of alternating semiconductor and contact, each with two interfaces and its own orientation of the contact, which takes the strain. The learned potential PET-MAD chose each cell's endings and arrangement. Our DFT code then relaxed all but the semiconductor's middle in r²SCAN (PAW, 480 eV). A barrier joins r²SCAN's Fermi level to the bulk's HSE06 band edges through the electrostatic potential in that middle, with spin–orbit coupling in the valence edge. It is the named face's, and the interface energy is the mean of that face's and the opposite one's. The interface energy is against the bulk semiconductor and the strained contact, whose strain energy is the learned potential's, at the chemical potentials given, which are in the middle of any range that is left free, and against the pure element for any added atoms. That with no reservoir has each cell at the potentials that favour it least, of those that the two crystals allow. A relaxation has settled once its forces are under 0.12 eV/Å and the next step promises under 0.03 eV, or once they are under 0.35 eV/Å and two steps have gained under 0.03 eV.", "check_against_measurements": {"summary": "This method failed its comparison with measurements on such contacts. Against 8 published barriers of cleanly laid or reacted contacts on bare 6H-SiC, it was 0.39 eV off (root mean square), and 0.18 eV too high on average. Seven more, on oxygen-covered 3C-SiC, were 0.71 eV too low. Over all 15, the difference between two contacts was 0.51 eV off, which is worse than the 0.41 eV of predicting none, and had the right sign in only 12 of 23 pairs that differ by 0.2 eV or more. Most compounds, and interface energies, are unchecked. The calculated gaps are 0.11 to 0.14 eV under the measured ones in Hara's thesis (Kyoto University). So these values are this method's, and aren't known to be a real contact's.", "properties": {}}, "notes": ["with one cell, the barrier is that of the arrangement found, and another search could give a different one", "on this polar face the barrier is rough, as the potential's slope in the semiconductor's middle is followed in a straight line to the face", "every interface is clean and at 0 K; the search lets the outer 3 to 4 Å of each crystal mix, which for a reactive metal can take up most or all of the contact, as that may be only 11 Å thick", "the search is short and can miss the lowest arrangement, and the barriers have no image lowering or band bending", "the k-mesh is shifted to leave out the zone's centre, so states at a band's very edge aren't sampled; a negative barrier means that the Fermi level lies in the band, and its size is rough", "VASP supplied the band edges' small steps from the k-mesh to the true extrema, and the spin–orbit shift", "the learned potential has no spin; in r²SCAN the moments were set parallel and no other order was tried, though the real crystal may be antiferromagnetic or nonmagnetic", "the search could add or remove outer atoms, so the element that meets the contact needn't be the one that usually ends this face"], "electron_barrier_eV": 1.29, "hole_barrier_eV": 1.85, "hse06_band_gap_eV": 3.14, "interface_energy_J_per_m2": 1.28, "interface_energy_with_no_reservoir_J_per_m2": 1.81, "values_are": "means over the cells", "cells_without_a_result": 0, "barrier_standard_error_eV": 0.27, "barrier_standard_error_is": "from the 0.27 eV by which such a contact's cells usually scatter", "chemical_potentials_against_the_elements_eV": {"Si": -0.36, "C": -0.36, "Co": -0.3, "P": -0.61}, "cells": [{"contact_face": "(100)", "contact_strains_percent": [3.3, -5.4], "area_angstrom2": 65.5, "formula": "C72Co67P36Si80", "electron_barrier_eV": 1.29, "hole_barrier_eV": 1.85, "interface_energy_J_per_m2": 1.28, "rough_electron_barrier_at_the_opposite_face_eV": 1.42, "k_mesh": [4, 4, 1], "largest_force_eV_per_angstrom": 0.119, "relaxation_settled": true, "thickest_mixed_layer_angstrom": 0.0, "contact_atoms": 103, "contact_atoms_over_3.6_angstrom_from_the_semiconductors": 76, "structure_from_the_learned_potential": {"lattice_angstrom": [[6.152, 0.0, 0.0], [0.0, 10.655, 0.0], [2.342, 1.463, 41.399]], "species": ["Co", "Co", "Co", "Co", "Co", "Co", "Co", "Co", "Co", "P", "P", "P", "P", "P", "P", "Co", "Co", "Co", "Co", "Co", "Co", "Co", "Si", "Si", "Si", "Si", "Si", "Si", "Si", "Si", "C", "C", "C", "C", "C", "C", "C", "C", "Si", "Si", "Si", "Si", "Si", "Si", "Si", "Si", "C", "C", "C", "C", "C", "C", "C", "C", "Si", "Si", "Si", "Si", "Si", "Si", "Si", "Si", "C", "C", "C", "C", "C", "C", "C", "C", "Si", "Si", "Si", "Si", "Si", "Si", "Si", "Si", "C", "C", "C", "C", "C", "C", "C", "C", "Si", "Si", "Si", "Si", "Si", "Si", "Si", "Si", "C", "C", "C", "C", "C", "C", "C", "C", "Si", "Si", "Si", "Si", "Si", "Si", "Si", "Si", "C", "C", "C", "C", "C", "C", "C", "C", "Si", "Si", "Si", "Si", "Si", "Si", "Si", "Si", "C", "C", "C", "C", "C", "C", "C", "C", "Si", "Si", "Si", "Si", "Si", "Si", "Si", "Si", "C", "C", "C", "C", "C", "C", "C", "C", "Si", "Si", "Si", "Si", "Si", "Si", "Si", "Si", "C", "C", "C", "C", "C", "C", "C", "C", "Si", "Si", "Si", "Si", "Si", "Si", "Si", "Si", "P", "P", "P", "P", "P", "P", "Co", "Co", "Co", "Co", "Co", "Co", "Co", "Co", "Co", "Co", "Co", "Co", "P", "P", "P", "P", "P", "P", "Co", "Co", "Co", "Co", "Co", "Co", "Co", "Co", "Co", "Co", "Co", "Co", "P", "P", "P", "P", "P", "P", "Co", "Co", "Co", "Co", "Co", "Co", "Co", "Co", "Co", "Co", "Co", "Co", "P", "P", "P", "P", "P", "P", "Co", "Co", "Co", "Co", "Co", "Co", "Co", "Co", "Co", "Co", "Co", "Co", "P", "P", "P", "P", "P", "P", "Co", "Co", "Co"], "cartesian_positions_angstrom": [[5.884, 2.902, -16.273], [5.91, 6.506, -16.178], [3.903, 1.172, -16.151], [5.882, 10.067, -16.085], [3.894, 4.717, -16.06], [4.016, 8.257, -15.762], [1.538, 8.238, -15.418], [1.486, 4.751, -15.434], [1.459, 1.156, -15.25], [5.606, 4.707, -14.872], [2.771, 6.504, -14.886], [2.791, 10.024, -14.825], [2.551, 3.007, -14.826], [5.512, 1.205, -14.761], [5.795, 8.171, -14.462], [0.362, 3.082, -13.736], [4.633, 6.404, -13.737], [4.685, 9.872, -13.683], [3.487, 1.451, -13.62], [1.037, 6.502, -13.606], [1.052, 9.788, -13.55], [4.008, 3.944, -13.43], [2.878, 5.601, -12.377], [6.02, 5.08, -12.361], [2.092, 2.832, -12.32], [2.89, 10.391, -12.284], [4.181, 8.093, -12.26], [1.724, 8.087, -12.21], [4.965, 2.383, -12.178], [5.986, 0.201, -12.127], [6.113, 5.278, -10.457], [3.034, 5.394, -10.442], [1.649, 2.668, -10.435], [4.59, 8.002, -10.404], [3.046, 10.611, -10.388], [1.492, 8.001, -10.346], [4.68, 2.641, -10.338], [6.138, 0.01, -10.284], [6.115, 7.079, -9.828], [4.574, 4.44, -9.813], [1.537, 4.45, -9.81], [3.127, 1.744, -9.769], [3.047, 7.125, -9.741], [4.592, 9.755, -9.736], [0.076, 1.794, -9.732], [1.514, 9.755, -9.713], [6.133, 7.088, -7.912], [1.532, 4.442, -7.91], [4.596, 4.443, -7.908], [3.095, 1.761, -7.879], [3.066, 7.107, -7.863], [4.607, 9.762, -7.858], [0.037, 1.788, -7.855], [1.533, 9.764, -7.842], [3.07, 3.549, -7.262], [1.524, 6.214, -7.257], [6.147, 3.566, -7.253], [4.603, 6.21, -7.251], [6.144, 8.862, -7.24], [4.636, 0.888, -7.236], [1.557, 0.886, -7.221], [3.071, 8.877, -7.22], [3.076, 8.877, -5.337], [-0.001, 8.872, -5.348], [4.622, 0.888, -5.347], [3.073, 3.551, -5.362], [1.545, 0.887, -5.338], [-0.003, 3.558, -5.357], [4.611, 6.213, -5.355], [1.533, 6.214, -5.359], [4.615, 9.765, -4.721], [1.537, 9.764, -4.72], [0.005, 1.78, -4.724], [4.61, 4.44, -4.727], [3.081, 1.777, -4.723], [1.536, 4.44, -4.728], [-0.003, 7.098, -4.724], [3.073, 7.099, -4.725], [4.614, 9.767, -2.836], [1.538, 9.767, -2.836], [0.0, 1.776, -2.836], [4.614, 4.44, -2.836], [3.076, 1.776, -2.836], [1.538, 4.44, -2.836], [0.0, 7.103, -2.836], [3.076, 7.103, -2.836], [0.0, 0.0, -2.205], [3.076, 0.0, -2.205], [1.538, 2.664, -2.205], [0.0, 5.327, -2.205], [4.614, 2.664, -2.205], [3.076, 5.327, -2.205], [1.538, 7.991, -2.205], [4.614, 7.991, -2.205], [0.0, 0.0, -0.312], [3.076, 0.0, -0.312], [1.538, 2.664, -0.312], [0.0, 5.327, -0.312], [4.614, 2.664, -0.312], [3.076, 5.327, -0.312], [1.538, 7.991, -0.312], [4.614, 7.991, -0.312], [4.614, 9.767, 0.312], [1.538, 9.767, 0.312], [0.0, 1.776, 0.312], [4.614, 4.44, 0.312], [3.076, 1.776, 0.312], [1.538, 4.44, 0.312], [0.0, 7.103, 0.312], [3.076, 7.103, 0.312], [4.614, 9.767, 2.199], [1.538, 9.767, 2.199], [0.0, 1.776, 2.199], [4.614, 4.44, 2.199], [3.076, 1.776, 2.199], [1.538, 4.44, 2.199], [0.0, 7.103, 2.199], [3.076, 7.103, 2.199], [3.076, 8.879, 2.83], [0.0, 8.879, 2.83], [4.614, 0.888, 2.83], [3.076, 3.552, 2.83], [1.538, 0.888, 2.83], [0.0, 3.552, 2.83], [4.614, 6.215, 2.83], [1.538, 6.215, 2.83], [3.073, 8.877, 4.728], [-0.003, 8.885, 4.729], [4.615, 0.888, 4.728], [3.075, 3.555, 4.728], [1.542, 0.891, 4.728], [-0.001, 3.55, 4.728], [4.62, 6.215, 4.727], [1.539, 6.219, 4.728], [4.606, 9.767, 5.349], [1.537, 9.77, 5.347], [0.002, 1.774, 5.349], [4.614, 4.439, 5.348], [3.081, 1.78, 5.349], [1.534, 4.442, 5.344], [0.002, 7.11, 5.348], [3.082, 7.099, 5.348], [1.534, 9.772, 7.239], [1.523, 4.444, 7.237], [4.613, 4.439, 7.242], [3.092, 7.086, 7.243], [0.011, 7.118, 7.245], [4.59, 9.768, 7.245], [0.009, 1.766, 7.246], [3.089, 1.792, 7.246], [1.543, 2.67, 7.854], [1.569, 7.997, 7.855], [6.135, 10.636, 7.866], [6.137, 5.342, 7.864], [4.618, 7.994, 7.871], [3.069, 5.304, 7.873], [3.056, 0.02, 7.875], [4.638, 2.671, 7.878], [1.62, 7.998, 9.738], [1.551, 2.677, 9.754], [6.098, 10.602, 9.759], [6.114, 5.366, 9.76], [3.049, 5.26, 9.779], [3.013, 0.057, 9.784], [4.685, 2.671, 9.787], [4.628, 7.989, 9.797], [0.078, 7.143, 10.349], [0.061, 1.717, 10.363], [3.114, 7.028, 10.369], [3.115, 1.85, 10.378], [1.456, 4.438, 10.381], [4.517, 9.78, 10.395], [1.497, 9.76, 10.466], [4.619, 4.437, 10.505], [0.534, 1.106, 12.501], [0.533, 7.661, 12.51], [3.559, 6.351, 12.581], [0.635, 4.372, 12.583], [3.448, 2.53, 12.593], [3.541, 9.683, 12.586], [1.345, 9.711, 12.71], [4.598, 4.423, 12.799], [4.676, 0.805, 13.171], [4.751, 8.008, 13.302], [2.278, 7.7, 13.836], [2.257, 1.076, 13.859], [2.293, 4.353, 13.894], [0.289, 6.07, 14.005], [0.273, 2.689, 14.01], [3.954, 2.643, 14.762], [3.952, 6.148, 14.774], [3.754, 9.733, 14.784], [1.681, 9.734, 15.196], [5.031, 4.396, 15.264], [4.941, 0.814, 15.342], [4.926, 7.988, 15.427], [1.948, 6.148, 15.436], [1.949, 2.64, 15.445], [0.782, 7.932, 15.96], [0.772, 0.869, 15.971], [0.805, 4.394, 16.005], [3.209, 7.933, 16.679], [3.226, 0.869, 16.643], [3.277, 4.397, 16.58], [5.224, 9.735, 16.932], [5.271, 2.63, 16.988], [5.267, 6.178, 16.989], [1.548, 9.731, 17.477], [1.572, 2.637, 17.584], [1.567, 6.158, 17.579], [0.453, 7.957, 18.119], [0.448, 0.847, 18.126], [0.441, 4.398, 18.164], [3.489, 9.738, 18.222], [3.527, 2.627, 18.246], [3.522, 6.177, 18.244], [4.65, 7.968, 18.811], [4.646, 0.843, 18.818], [4.629, 4.402, 18.82], [2.18, 7.96, 19.396], [2.177, 0.843, 19.405], [2.175, 4.398, 19.461], [0.188, 9.73, 19.768], [0.179, 2.619, 19.773], [0.176, 6.177, 19.771], [3.852, 9.734, 20.37], [3.872, 2.618, 20.395], [3.863, 6.188, 20.383], [4.991, 7.966, 20.955], [4.987, 0.847, 20.969], [4.974, 4.401, 20.965], [1.905, 9.736, 21.078], [1.91, 2.615, 21.062], [1.902, 6.177, 21.06], [0.792, 7.958, 21.637], [0.785, 0.85, 21.657], [0.774, 4.392, 21.632], [3.234, 7.961, 22.196], [3.239, 0.84, 22.223], [3.225, 4.407, 22.206], [5.254, 9.733, 22.554], [5.244, 2.623, 22.635], [5.26, 6.178, 22.565], [1.539, 9.739, 23.263], [1.574, 2.614, 23.22], [1.548, 6.176, 23.222], [0.455, 7.968, 23.797], [0.448, 0.842, 23.83], [0.398, 4.394, 23.764], [3.516, 9.74, 23.844], [3.506, 2.605, 23.931], [3.52, 6.197, 23.813], [4.615, 7.971, 24.388], [4.604, 0.838, 24.467], [4.567, 4.403, 24.434]]}, "structure_relaxed_in_r2scan": {"lattice_angstrom": [[6.152, 0.0, 0.0], [0.0, 10.655, 0.0], [2.271, 1.444, 41.64]], "species": ["Co", "Co", "Co", "Co", "Co", "Co", "Co", "Co", "Co", "P", "P", "P", "P", "P", "P", "Co", "Co", "Co", "Co", "Co", "Co", "Co", "Si", "Si", "Si", "Si", "Si", "Si", "Si", "Si", "C", "C", "C", "C", "C", "C", "C", "C", "Si", "Si", "Si", "Si", "Si", "Si", "Si", "Si", "C", "C", "C", "C", "C", "C", "C", "C", "Si", "Si", "Si", "Si", "Si", "Si", "Si", "Si", "C", "C", "C", "C", "C", "C", "C", "C", "Si", "Si", "Si", "Si", "Si", "Si", "Si", "Si", "C", "C", "C", "C", "C", "C", "C", "C", "Si", "Si", "Si", "Si", "Si", "Si", "Si", "Si", "C", "C", "C", "C", "C", "C", "C", "C", "Si", "Si", "Si", "Si", "Si", "Si", "Si", "Si", "C", "C", "C", "C", "C", "C", "C", "C", "Si", "Si", "Si", "Si", "Si", "Si", "Si", "Si", "C", "C", "C", "C", "C", "C", "C", "C", "Si", "Si", "Si", "Si", "Si", "Si", "Si", "Si", "C", "C", "C", "C", "C", "C", "C", "C", "Si", "Si", "Si", "Si", "Si", "Si", "Si", "Si", "C", "C", "C", "C", "C", "C", "C", "C", "Si", "Si", "Si", "Si", "Si", "Si", "Si", "Si", "P", "P", "P", "P", "P", "P", "Co", "Co", "Co", "Co", "Co", "Co", "Co", "Co", "Co", "Co", "Co", "Co", "P", "P", "P", "P", "P", "P", "Co", "Co", "Co", "Co", "Co", "Co", "Co", "Co", "Co", "Co", "Co", "Co", "P", "P", "P", "P", "P", "P", "Co", "Co", "Co", "Co", "Co", "Co", "Co", "Co", "Co", "Co", "Co", "Co", "P", "P", "P", "P", "P", "P", "Co", "Co", "Co", "Co", "Co", "Co", "Co", "Co", "Co", "Co", "Co", "Co", "P", "P", "P", "P", "P", "P", "Co", "Co", "Co"], "cartesian_positions_angstrom": [[5.95, 2.939, -16.365], [5.947, 6.558, -16.245], [3.978, 1.188, -16.177], [5.955, 10.112, -16.158], [3.959, 4.733, -16.122], [4.052, 8.3, -15.802], [1.568, 8.26, -15.397], [1.5, 4.779, -15.463], [1.496, 1.198, -15.304], [5.641, 4.73, -14.854], [2.742, 6.513, -14.873], [2.783, 10.073, -14.8], [2.549, 3.056, -14.816], [5.561, 1.209, -14.732], [5.802, 8.203, -14.434], [0.409, 3.087, -13.802], [4.608, 6.426, -13.789], [4.687, 9.915, -13.698], [3.476, 1.498, -13.65], [0.995, 6.514, -13.625], [1.057, 9.813, -13.546], [4.056, 3.972, -13.413], [2.879, 5.581, -12.38], [6.001, 5.077, -12.368], [2.099, 2.855, -12.33], [2.901, 10.463, -12.28], [4.17, 8.111, -12.276], [1.732, 8.093, -12.22], [4.998, 2.376, -12.205], [6.002, 0.236, -12.109], [6.114, 5.285, -10.467], [3.038, 5.401, -10.447], [1.653, 2.673, -10.443], [4.59, 8.009, -10.418], [3.048, 10.618, -10.383], [1.498, 8.006, -10.355], [4.682, 2.646, -10.358], [6.137, -0.004, -10.279], [6.116, 7.087, -9.839], [4.577, 4.442, -9.82], [1.54, 4.454, -9.817], [3.132, 1.751, -9.773], [3.051, 7.13, -9.747], [4.594, 9.756, -9.736], [0.072, 1.79, -9.744], [1.517, 9.754, -9.714], [6.133, 7.09, -7.918], [1.533, 4.445, -7.914], [4.598, 4.446, -7.911], [3.096, 1.764, -7.881], [3.066, 7.11, -7.867], [4.604, 9.759, -7.856], [0.038, 1.788, -7.863], [1.534, 9.762, -7.841], [3.073, 3.551, -7.267], [1.524, 6.216, -7.262], [6.149, 3.564, -7.261], [4.604, 6.212, -7.256], [6.144, 8.862, -7.244], [4.634, 0.887, -7.244], [1.556, 0.886, -7.229], [3.07, 8.876, -7.22], [3.075, 8.875, -5.335], [-0.002, 8.869, -5.348], [4.621, 0.886, -5.35], [3.072, 3.549, -5.364], [1.545, 0.885, -5.342], [-0.003, 3.555, -5.36], [4.61, 6.211, -5.356], [1.532, 6.212, -5.36], [4.615, 9.764, -4.722], [1.536, 9.763, -4.721], [0.004, 1.778, -4.726], [4.611, 4.439, -4.729], [3.08, 1.776, -4.725], [1.536, 4.439, -4.73], [-0.004, 7.097, -4.725], [3.072, 7.099, -4.726], [4.614, 9.767, -2.836], [1.538, 9.767, -2.836], [0.0, 1.776, -2.836], [4.614, 4.44, -2.836], [3.076, 1.776, -2.836], [1.538, 4.44, -2.836], [0.0, 7.103, -2.836], [3.076, 7.103, -2.836], [0.0, 0.0, -2.205], [3.076, 0.0, -2.205], [1.538, 2.664, -2.205], [0.0, 5.327, -2.205], [4.614, 2.664, -2.205], [3.076, 5.327, -2.205], [1.538, 7.991, -2.205], [4.614, 7.991, -2.205], [0.0, 0.0, -0.312], [3.076, 0.0, -0.312], [1.538, 2.664, -0.312], [0.0, 5.327, -0.312], [4.614, 2.664, -0.312], [3.076, 5.327, -0.312], [1.538, 7.991, -0.312], [4.614, 7.991, -0.312], [4.614, 9.767, 0.312], [1.538, 9.767, 0.312], [0.0, 1.776, 0.312], [4.614, 4.44, 0.312], [3.076, 1.776, 0.312], [1.538, 4.44, 0.312], [0.0, 7.103, 0.312], [3.076, 7.103, 0.312], [4.614, 9.767, 2.199], [1.538, 9.767, 2.199], [0.0, 1.776, 2.199], [4.614, 4.44, 2.199], [3.076, 1.776, 2.199], [1.538, 4.44, 2.199], [0.0, 7.103, 2.199], [3.076, 7.103, 2.199], [3.076, 8.879, 2.83], [0.0, 8.879, 2.83], [4.614, 0.888, 2.83], [3.076, 3.552, 2.83], [1.538, 0.888, 2.83], [0.0, 3.552, 2.83], [4.614, 6.215, 2.83], [1.538, 6.215, 2.83], [3.07, 8.874, 4.725], [0.0, 8.884, 4.727], [4.616, 0.883, 4.725], [3.073, 3.549, 4.724], [1.54, 0.89, 4.725], [0.001, 3.55, 4.724], [4.619, 6.211, 4.725], [1.538, 6.22, 4.726], [4.605, 9.764, 5.353], [1.539, 9.772, 5.354], [0.002, 1.774, 5.352], [4.612, 4.436, 5.349], [3.082, 1.776, 5.352], [1.536, 4.444, 5.348], [0.001, 7.11, 5.354], [3.084, 7.098, 5.352], [1.534, 9.77, 7.244], [1.524, 4.444, 7.235], [4.614, 4.439, 7.238], [3.093, 7.086, 7.245], [0.012, 7.113, 7.247], [4.594, 9.768, 7.245], [0.01, 1.769, 7.242], [3.089, 1.79, 7.244], [1.546, 2.672, 7.86], [1.57, 7.995, 7.868], [6.134, 10.64, 7.873], [6.137, 5.339, 7.877], [4.621, 7.995, 7.88], [3.07, 5.302, 7.882], [3.058, 0.02, 7.882], [4.64, 2.672, 7.884], [1.615, 8.002, 9.753], [1.552, 2.678, 9.754], [6.101, 10.61, 9.761], [6.111, 5.364, 9.771], [3.052, 5.268, 9.788], [3.017, 0.052, 9.788], [4.685, 2.669, 9.788], [4.631, 7.992, 9.804], [0.077, 7.141, 10.371], [0.066, 1.72, 10.374], [3.114, 7.031, 10.385], [3.116, 1.843, 10.38], [1.453, 4.438, 10.394], [4.525, 9.789, 10.417], [1.494, 9.765, 10.483], [4.613, 4.432, 10.528], [0.528, 1.11, 12.518], [0.498, 7.676, 12.539], [3.526, 6.381, 12.616], [0.607, 4.387, 12.619], [3.491, 2.449, 12.608], [3.5, 9.697, 12.635], [1.333, 9.72, 12.711], [4.576, 4.407, 12.851], [4.684, 0.755, 13.188], [4.698, 8.033, 13.295], [2.238, 7.737, 13.91], [2.256, 1.059, 13.896], [2.278, 4.394, 13.967], [0.241, 6.089, 14.101], [0.254, 2.682, 14.084], [3.96, 2.646, 14.788], [3.95, 6.164, 14.81], [3.788, 9.739, 14.84], [1.709, 9.722, 15.27], [5.046, 4.401, 15.228], [4.98, 0.814, 15.332], [4.972, 7.998, 15.401], [1.955, 6.166, 15.504], [1.966, 2.622, 15.494], [0.788, 7.931, 16.067], [0.786, 0.863, 16.048], [0.803, 4.394, 16.053], [3.205, 7.938, 16.674], [3.219, 0.864, 16.648], [3.252, 4.394, 16.576], [5.284, 9.728, 17.052], [5.292, 2.624, 17.069], [5.292, 6.163, 17.071], [1.562, 9.735, 17.595], [1.582, 2.64, 17.662], [1.576, 6.152, 17.672], [0.432, 7.946, 18.202], [0.429, 0.858, 18.196], [0.415, 4.391, 18.221], [3.499, 9.734, 18.348], [3.522, 2.613, 18.374], [3.521, 6.175, 18.368], [4.625, 7.963, 18.889], [4.627, 0.838, 18.9], [4.604, 4.395, 18.902], [2.131, 7.948, 19.553], [2.117, 0.825, 19.564], [2.108, 4.395, 19.61], [0.195, 9.706, 19.858], [0.199, 2.604, 19.859], [0.188, 6.184, 19.856], [3.838, 9.728, 20.515], [3.856, 2.614, 20.545], [3.851, 6.184, 20.533], [4.962, 7.963, 21.043], [4.962, 0.838, 21.063], [4.953, 4.396, 21.05], [1.894, 9.736, 21.229], [1.892, 2.618, 21.219], [1.885, 6.171, 21.21], [0.752, 7.959, 21.776], [0.75, 0.847, 21.802], [0.732, 4.395, 21.792], [3.181, 7.941, 22.338], [3.197, 0.838, 22.377], [3.177, 4.398, 22.348], [5.238, 9.733, 22.788], [5.234, 2.611, 22.869], [5.246, 6.176, 22.797], [1.519, 9.725, 23.409], [1.54, 2.614, 23.386], [1.519, 6.185, 23.386], [0.391, 7.973, 23.955], [0.406, 0.832, 24.001], [0.356, 4.393, 23.951], [3.463, 9.753, 24.115], [3.457, 2.594, 24.168], [3.474, 6.208, 24.054], [4.578, 7.989, 24.614], [4.582, 0.836, 24.692], [4.539, 4.409, 24.644]]}}], "notes_on_the_results": {"notes": ["the search could add or remove atoms at the chemical potentials given, as if from a reservoir, and the interface energy includes what that gained; had the two crystals been their only source, with pure elements left over, the same cells would give 1.81 J/m², or less if those elements reacted in turn"]}, "run_times": ["structure search with the learned potential PET-MAD, 2 runs (123 to 255 atoms): 656 to 1,176 s each on 16 vCPUs (AMD EPYC).", "r²SCAN relaxation in our DFT code (255 atoms): 1,676 s on 16 vCPUs (AMD EPYC).", "r²SCAN single point in our DFT code (255 atoms): 3,492 s on 60 vCPUs (AMD EPYC)."]}